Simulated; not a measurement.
{"step": "IrCp(CO)* → Ir(Cp)* + CO*", "abbreviations": {"Cp": "cyclopentadienyl, C5H5"}, "face": "Ir(100)", "about": "Part of a network of reactions for the thermal atomic layer deposition of Ir on itself. The slab was cut from the crystal at rev-vdW-DF2's lattice (a = 3.859 Å), and is 7.7 Å thick, with its lowest 60% of atoms held. In rev-vdW-DF2 its surface energy is 22% above that of the lowest face that was tried, (111). In rev-vdW-DF2's tests of this slab with Cl, CO and an adatom, a finer k-mesh than the energies' moved an energy of adsorption by up to 0.009 eV (0.5%), a wider cell (where the site was the same) by 0.02 eV (0.9%), and more held layers by 0.06 eV (3.3%), where the percentages are of those energies' mean size. This face is as it was cut. A real clean Ir(100) takes on a denser, nearly hexagonal top layer, which many adsorbates undo, and which wasn't calculated.", "method": "Plane-wave PAW DFT in our DFT code. rev-vdW-DF2 made the structures and vibrations, from starts that learned potentials proposed, and r²SCAN+rVV10, optB88-vdW and RPBE are single points on those structures. optB88-vdW is close kin to rev-vdW-DF2, so their agreement shows little, and RPBE has no dispersion, so it binds large fragments too weakly. A star marks what is adsorbed. Each fragment is alone in its cell on a clean face, where a film that grows is crowded and rough. Energies are electronic, with no zero-point energy unless they say so. The slab is Ir80, with its lowest 48 atoms held, in a cell of 1.19 nm² by 25 Å, with a dipole correction. Its k-mesh is 2×2 shifted for structures and 3×3 shifted for energies, which are extrapolated from a Gaussian smearing of 0.2 eV. Each energy had a search for lower electronic states. rev-vdW-DF2's also tested for a magnet, and the other methods have spin only where it found one. Wavenumbers are with the slab held still, so by the reduced mass the stretch of a bond to one of its atoms is too low, by up to about half where that atom is much the lighter. Reactants and products are each at their lowest found, and apart, from runs that aren't among those timed here. Atoms count as bonded within 1.22 times the sum of their covalent radii plus 0.1 Å, and hollows of different stacking aren't told apart.", "search": "The learned potential PET-MAD began 36 scans and 80 guesses with the bonds half made, and refined the lowest. Another learned potential climbed from 32 copies of the lowest tops. DFT tried 3 of the lowest paths, and a lower one may exist. Moves between sites and conformers are taken to be faster than the step. One calculator jumped between all these structures, which is the likely cause of any warning on its trajectory's energy.", "known_errors": ["Against 15 barriers of small molecules on Ru, Rh, Ir and NiAl, derived from measurements (three are those of functionals that match molecular beams, one of them RPBE), the mean absolute error was 0.41 eV (46% of the mean size) in rev-vdW-DF2, 0.50 (55%) in r²SCAN+rVV10, 0.35 (39%) in optB88-vdW and 0.16 (18%) in RPBE. On average rev-vdW-DF2 put the 7 from the gas 0.56 eV (77%) too low, the 5 splittings on the surface 0.29 eV (31%) too low and the 3 recombinations 0.28 eV (22%) too high. In rev-vdW-DF2, 29 differences between them of over 0.2 eV (0.87 on average) were 58% off, and 86% had the right sign. So rev-vdW-DF2 missed our pass mark (0.2 eV and 25%, with differences under 50% off and 85% right in sign). RPBE met it. Trends between faces are barely tested. No measured case had a halogen, a precursor or a large ligand, or was on Mo or a silicide.", "In all 26 whole reactions that were checked against tabulated enthalpies (of metal halides, carbonyls and RuO₄), all four methods put the way from the gaseous precursor to the film too far uphill, by a mean 1.6 to 1.9 eV a molecule (47% to 57% of the mean size). Their spread doesn't show this error, and how it's shared among the steps is unknown.", "A random 162 steps were searched again on PET-MAD alone, about three times as hard and from another seed. In rev-vdW-DF2 its top was over 0.1 eV lower (about 14% of a typical barrier) in 24, and that much higher in 11. Only 10 of the lower ones were converged saddles that lead to the products, and those were at most 0.5 eV lower.", "As a test of the program alone, VASP made r²SCAN+rVV10 single points on the same structures for 1099 steps of smaller fragments without spin. Its barriers differed from our DFT code's by a mean 0.004 eV (0.6% of their mean size), and by at most 0.03."], "outcome": "The top is a saddle that was converged on DFT's forces, with a negative curvature along its mode. DFT relaxations from its two sides gave the structures before and after it. Those could stop at 0.05 eV/Å, so either may be a shelf and no true minimum.", "top_above_the_reactants_eV": {"rev-vdW-DF2": 0.38, "r²SCAN+rVV10": 0.35, "optB88-vdW": 0.42, "RPBE": 0.7, "range": "0.35 eV, 76% of their mean size (0.07 eV without RPBE)"}, "reaction_energy_eV": {"rev-vdW-DF2": -0.32, "r²SCAN+rVV10": -0.38, "optB88-vdW": -0.41, "RPBE": -0.95, "range": "0.63 eV, 122% of their mean size (0.09 eV without RPBE)", "signs": "agree"}, "rates": {"about": "By transition-state theory, at kT/h over the highest in free energy of the top and the two sides, with no tunnelling, diffusion or count of equivalent paths. Where two fragments meet, a constant is per site, and is to be multiplied by both coverages. The adsorbate's atoms vibrate harmonically on a rigid slab, with imaginary modes and those under 50 cm⁻¹ raised to that, which understates the entropy of what is loosely bound.", "°C": [200, 300, 400], "forward": {"rev-vdW-DF2_zero_point_change_to_the_top_eV": -0.05, "rev-vdW-DF2_prefactor_over_the_top_at_300_°C_per_s": "6.3e+11", "log10_rate_constant_per_s": {"rev-vdW-DF2": [8.3, 8.9, 9.3], "r²SCAN+rVV10": [8.6, 9.2, 9.6], "optB88-vdW": [7.8, 8.5, 9.0], "RPBE": [4.8, 6.1, 6.9], "range": [3.8, 3.1, 2.7], "range_without_RPBE": [0.8, 0.7, 0.6]}}, "backward": {"rev-vdW-DF2_zero_point_change_to_the_top_eV": -0.11, "rev-vdW-DF2_prefactor_over_the_top_at_300_°C_per_s": "1.3e+10", "log10_rate_constant_per_s": {"rev-vdW-DF2": [3.9, 4.9, 5.7], "r²SCAN+rVV10": [3.6, 4.7, 5.5], "optB88-vdW": [2.4, 3.7, 4.7], "RPBE": [-6.3, -3.4, -1.4], "range": [10.2, 8.3, 7.1], "range_without_RPBE": [1.5, 1.2, 1.0]}}}, "in_rev-vdW-DF2": {"apart": {"IrCp(CO)*": "Ir to 4 Ir; C to 1 Ir (×4)", "Ir(Cp)*": "Ir to 4 Ir", "CO*": "C to 1 Ir"}, "along_the_path": {"before": {"eV_against_the_top_on_the_structures_mesh": 0.0, "parting_Ir1–O13_Å": 2.26, "bonded": "Ir to 4 Ir; C to 1 Ir (×4); C to 2 Ir"}, "top": {"eV_against_the_top_on_the_structures_mesh": 0.0, "parting_Ir1–O13_Å": 2.4, "bonded": "Ir to 4 Ir; C to 1 Ir (×4); C to 2 Ir"}, "after": {"eV_against_the_top_on_the_structures_mesh": -0.35, "parting_Ir1–O13_Å": 3.93, "bonded": "Ir to 4 Ir; C to 1 Ir (×4); C to 2 Ir"}}, "at_the_top": {"bonds_to_the_slab_Å": {"Ir1–Ir(s)": [2.51, 2.51, 2.73, 2.73], "C2–Ir(s)": [2.13], "C4–Ir(s)": [2.22], "C8–Ir(s)": [2.22], "C10–Ir(s)": [2.13], "C12–Ir(s)": [2.03, 2.03]}, "own_bonds_Å": {"C2–C4": 1.49, "Ir1–C6": 2.05, "C4–C6": 1.5, "C6–C8": 1.5, "C2–C10": 1.5, "C8–C10": 1.49, "C12–O13": 1.23}, "bader_charge_e": -0.5, "bader_charges_e": {"Ir1": 0.18, "C2": -0.1, "C4": -0.09, "C6": -0.11, "C8": -0.09, "C10": -0.1, "C12": 0.63, "O13": -1.09}, "work_function_eV": {"clean": 5.81, "with_it": 4.91}, "d_band_centre_of_the_bonded_atoms_when_clean_eV": -2.02, "largest_move_of_a_slab_atom_Å": 0.2, "wavenumbers_cm-1": "89i 102 115 135 144 210 217 221 361 366 386 393 414 437 501 612 733 745 801 837 853 891 898 915 936 941 983 1017 1167 1192 1213 1251 1286 1462 2775 2996 3005 3050 3052", "structure_Å": "Ir1 0.00 0.00 1.75; C2 -4.08 -0.75 2.03; H3 -4.85 -1.25 2.63; C4 -2.66 -1.19 2.19; H5 -2.49 -2.15 2.70; C6 -1.86 0.00 2.61; H7 -1.43 0.00 3.65; C8 -2.66 1.19 2.19; H9 -2.49 2.15 2.70; C10 -4.08 0.75 2.03; H11 -4.85 1.26 2.63; C12 2.99 0.00 1.43; O13 2.30 0.00 2.45; Ir(s) -1.74 1.41 0.19; Ir(s) -1.74 -1.41 0.19; Ir(s) 0.98 1.49 -0.02; Ir(s) 0.98 -1.49 -0.02; Ir(s) -4.46 -1.36 0.02; Ir(s) -4.46 1.36 0.02; Ir(s) 3.67 1.36 0.09; Ir(s) 3.67 -1.36 0.09"}}, "notes_on_the_results": {"doubts": ["IrCp(CO)* has a ring that lies on the slab, and holds its Ir by only one carbon, so it's well on the way to splitting."]}, "run_times": ["a search for a fragment's poses with the learned potential PET-MAD (93 atoms): 1,268 s on 16 vCPUs (Intel Xeon).", "a search for a step's saddles with the learned potential PET-MAD (93 atoms): 4,329 s on 16 vCPUs (Intel Xeon).", "rev-vdW-DF2 search for a saddle and its ends in our DFT code, with the learned potential PET-MAD choosing the steps, 2 runs (93 atoms): 812 to 1,814 s each on 16 vCPUs (AMD EPYC).", "rev-vdW-DF2 relaxation of a slab in our DFT code (80 atoms): 58 s on 16 vCPUs (Intel Xeon).", "rev-vdW-DF2 single point on a slab in our DFT code, with a search for lower electronic states, 3 runs (80 to 93 atoms): 29 to 885 s each on 16 vCPUs (AMD EPYC).", "r²SCAN+rVV10 single point on a slab in our DFT code, with a search for lower electronic states, 2 runs (80 to 93 atoms): 193 to 231 s each on 16 vCPUs (AMD EPYC).", "optB88-vdW single point on a slab in our DFT code, with a search for lower electronic states, 2 runs (80 to 93 atoms): 49 to 69 s each on 16 vCPUs (AMD EPYC).", "RPBE single point on a slab in our DFT code, with a search for lower electronic states, 2 runs (80 to 93 atoms): 56 to 76 s each on 16 vCPUs (AMD EPYC).", "searches for saddles and their ends with a learned potential, and not DFT (93 atoms): 29 s on one shared H100.", "rev-vdW-DF2 force constants of an adsorbate by finite differences in our DFT code, 3 runs (93 atoms): 648 to 796 s each on 16 vCPUs (AMD EPYC)."]}